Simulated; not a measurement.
{"series": "Core levels after adsorption of the compounds MBr4 on β-Si₃N₄(0001) with 6.0 NH₂ and 6.0 NH per nm²", "what_changes": "the central atom M", "about": "These values are gathered from the members' own records, and the series may have further members that aren't given here. A pair of members is compared in the methods that have both. The methods disagree on it if two put it in opposite orders, each by more than any stated margin, and it's otherwise too close to tell if one is within that margin. Signs are counted likewise. A percentage is null where the mean size is within the margin. Agreement between methods doesn't show that they're right.", "quantities": [{"quantity": "shift of the named atom's line from the free molecule's, in eV", "methods_and_checks": ["Plane-wave PAW DFT in VASP 6.6.1, as the difference of total energies with and without a core hole, corrected on a surface for the hole's periodic images. Each functional takes the same structure, which r²SCAN+rVV10 in our DFT code relaxed, mostly from a learned potential's proposal. Each element's binding energies are tied to one measured line, so the functionals' agreement on their size shows little, and it's their changes between members that test them. The runs have a frozen core, and on our test molecules r²SCAN's 2p shifts of Al, Si, P and S were on average 6 to 7% larger than all-electron PySCF's, by up to 0.6 eV, and some metals' were off by as large a share or more. A small shift whose initial- and final-state parts nearly cancel can be off by a larger one. A member with unlike atoms of an element gives the sort that its note names. Unless the quantity names an element, that atom can be of another element from one member to the next, as the one that binds comes first. Outside metals each face has its own zero, its vacuum level, so a change of binding energy between faces includes that of their potentials, and spectra wouldn't show it as it stands. Members can differ in their site and coverage, and their own records have the known errors."], "members": [{"member": "TiBr4", "note": "2p3/2 of Ti in TiBr4, bonded to 4 Br, and to N of the surface; counted from free TiBr4's Ti bonded to 4 Br; its own record has a doubt; its sort is unchecked against measurements. Its energy was slow to settle, probably as electrons drifted into a level that the hole pulls down, so every functional's value may include some or all of that transfer. Its values, but for PBEsol's, are from a second start, which stops sooner, with less transfer of electrons, and where a transfer is real the first may be the better.", "HSE06": -2.69, "PBEsol": -2.95}, {"member": "HfBr4", "note": "4f7/2 of Hf in HfBr4, bonded to 4 Br, and to N of the surface; counted from free HfBr4's Hf bonded to 4 Br; its own record has a doubt; its sort is unchecked against measurements. Its energy was slow to settle, probably as electrons drifted into a level that the hole pulls down, so every functional's value may include some or all of that transfer.", "r²SCAN": -2.56, "HSE06": -2.5, "PBEsol": -2.59}]}, {"quantity": "Br 3d5/2 binding energy from the clean face's vacuum level, in eV", "methods_and_checks": ["Plane-wave PAW DFT in VASP 6.6.1, as the difference of total energies with and without a core hole, corrected on a surface for the hole's periodic images. Each functional takes the same structure, which r²SCAN+rVV10 in our DFT code relaxed, mostly from a learned potential's proposal. Each element's binding energies are tied to one measured line, so the functionals' agreement on their size shows little, and it's their changes between members that test them. The runs have a frozen core, and on our test molecules r²SCAN's 2p shifts of Al, Si, P and S were on average 6 to 7% larger than all-electron PySCF's, by up to 0.6 eV, and some metals' were off by as large a share or more. A small shift whose initial- and final-state parts nearly cancel can be off by a larger one. A member with unlike atoms of an element gives the sort that its note names. Unless the quantity names an element, that atom can be of another element from one member to the next, as the one that binds comes first. Outside metals each face has its own zero, its vacuum level, so a change of binding energy between faces includes that of their potentials, and spectra wouldn't show it as it stands. Members can differ in their site and coverage, and their own records have the known errors."], "members": [{"member": "TiBr4", "note": "3d5/2 of Br in TiBr4, bonded to Ti; its own record has a doubt; its sort is unchecked against measurements. Its energy was slow to settle, probably as electrons drifted into a level that the hole pulls down, so every functional's value may include some or all of that transfer.", "r²SCAN": 72.88, "HSE06": 72.96, "PBEsol": 72.91}, {"member": "HfBr4", "note": "3d5/2 of Br in HfBr4, bonded to Hf; its own record has a doubt; its sort is unchecked against measurements", "r²SCAN": 73.08, "HSE06": 73.09, "PBEsol": 73.13}], "agreement": {"margin": 0.1, "all methods": {"on_each_member's_sign": {"agree": 2, "disagree": 0}, "on_each_pair's_order": {"agree": 1, "disagree": 0}}, "HSE06 against r²SCAN": {"on_each_member's_sign": {"agree": 2, "disagree": 0}, "on_each_pair's_order": {"agree": 1, "disagree": 0}, "mean_difference": 0.045, "mean_absolute_difference_as_percent_of_the_mean_size": 0.1, "mean_absolute_difference_in_changes_between_members_as_percent_of_their_mean_size": 35.0}, "PBEsol against r²SCAN": {"on_each_member's_sign": {"agree": 2, "disagree": 0}, "on_each_pair's_order": {"agree": 1, "disagree": 0}, "mean_difference": 0.04, "mean_absolute_difference_as_percent_of_the_mean_size": 0.1, "mean_absolute_difference_in_changes_between_members_as_percent_of_their_mean_size": 10.0}}}, {"quantity": "shift from the substrate's own line, of a surface atom that the species has changed, in eV", "methods_and_checks": ["Plane-wave PAW DFT in VASP 6.6.1, as the difference of total energies with and without a core hole, corrected on a surface for the hole's periodic images. Each functional takes the same structure, which r²SCAN+rVV10 in our DFT code relaxed, mostly from a learned potential's proposal. Each element's binding energies are tied to one measured line, so the functionals' agreement on their size shows little, and it's their changes between members that test them. The runs have a frozen core, and on our test molecules r²SCAN's 2p shifts of Al, Si, P and S were on average 6 to 7% larger than all-electron PySCF's, by up to 0.6 eV, and some metals' were off by as large a share or more. A small shift whose initial- and final-state parts nearly cancel can be off by a larger one. A member with unlike atoms of an element gives the sort that its note names. Unless the quantity names an element, that atom can be of another element from one member to the next, as the one that binds comes first. Outside metals each face has its own zero, its vacuum level, so a change of binding energy between faces includes that of their potentials, and spectra wouldn't show it as it stands. Members can differ in their site and coverage, and their own records have the known errors."], "members": [{"member": "TiBr4", "note": "1s of surface N bonded to 2 H and Si, and to Ti of the species; its own record has a doubt; its sort is unchecked against measurements", "r²SCAN": 2.26, "HSE06": 2.36, "PBEsol": 2.07}, {"member": "HfBr4", "note": "1s of surface N bonded to 2 H and Si, and to Hf of the species; its own record has a doubt; its sort is unchecked against measurements", "r²SCAN": 2.38, "HSE06": 2.44, "PBEsol": 2.19}], "agreement": {"margin": 0.1, "all methods": {"on_each_member's_sign": {"agree": 2, "disagree": 0}, "on_each_pair's_order": {"agree": 0, "disagree": 0, "too_close_to_tell": 1}}, "HSE06 against r²SCAN": {"on_each_member's_sign": {"agree": 2, "disagree": 0}, "on_each_pair's_order": {"agree": 0, "disagree": 0, "too_close_to_tell": 1}, "mean_difference": 0.08, "mean_absolute_difference_as_percent_of_the_mean_size": 3.4, "mean_absolute_difference_in_changes_between_members_as_percent_of_their_mean_size": 33.3}, "PBEsol against r²SCAN": {"on_each_member's_sign": {"agree": 2, "disagree": 0}, "on_each_pair's_order": {"agree": 1, "disagree": 0}, "mean_difference": -0.19, "mean_absolute_difference_as_percent_of_the_mean_size": 8.2, "mean_absolute_difference_in_changes_between_members_as_percent_of_their_mean_size": 0.0}}}]}